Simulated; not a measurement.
{"formula": "Sr2ZnTaO6", "space_group": "C2/m", "property": "Bader charges", "method": {"name": "r²SCAN, with Bader's analysis of the density", "program": "our DFT code", "known_error": "In our tests on over 100 crystals, our DFT code's and VASP's mean charges of an element differed by 0.01 e in the median, and by about 0.3 e at most, in perchlorates, where our DFT code's match a calculation with all the electrons."}, "notes": ["A Bader charge is not an oxidation state: in a salt it's usually smaller, and in an alloy it also counts how the atoms share the space.", "Our own script averages the atoms' charges, and gives any maximum of the density on a bond between two like atoms of a non-metal or metalloid to those atoms.", "Electrons between the atoms, as in an electride, count as an atom's unless the density has a maximum there.", "The values leave out spin–orbit coupling.", "The remaining notes are on the crystal's structure and ground state.", "r²SCAN can give a metal moments that are too large, or that the real one lacks, and can choose the wrong order."], "caution": "The crystal's structure or ground state is in some doubt; see the notes after the results.", "values": {"mean_charges_e": {"Sr": 1.64, "Zn": 1.49, "Ta": 2.93, "O": -1.28}, "mean_basin_volumes_Å3": {"Sr": 15.9, "Zn": 7.9, "Ta": 8.8, "O": 12.9}}, "structure": {"cell": {"a": 9.741, "b": 5.614, "c": 5.667, "beta": 125.6}, "sites": [["Sr", "4i", 0.2507, 0, 0.7537], ["Zn", "2a", 0, 0, 0], ["Ta", "2d", 0, 0.5, 0.5], ["O", "4i", 0.2539, 0, 0.3079], ["O", "8j", 0.0283, 0.2536, 0.7733]], "relaxed_in": "r²SCAN", "starting_structure": "a calculated one from the Open Quantum Materials Database"}, "ground_state": {"method": "r²SCAN", "program": "our DFT code", "energy_above_hull_meV_per_atom": 69, "magnetic_order": "ferromagnetic"}, "notes_on_the_results": {"notes": ["The remaining notes are on the crystal's structure and ground state.", "The crystal's carriers and moments are those of holes in its anions' p bands. A functional without exact exchange spreads such holes too far, and so can a hybrid on the same symmetric structure. A real crystal would probably trap them, on single anions or in bonds between two, and not be a magnetic metal."]}, "run_times": {"this_property": ["Our DFT code, r²SCAN single point with Bader charges (10 atoms, 700 k-points, spin-polarised): 38 s on 16 vCPUs (Intel Xeon)."]}}